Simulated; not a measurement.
{"formula": "La2CuAg", "space_group": "Pmc2_1", "property": "electric field gradients and quadrupole couplings", "method": {"name": "r²SCAN", "program": "dft", "known_error": "In our tests on 74 crystals, 83 quadrupole couplings of various elements lay typically 10% from the measured ones, and within 25% four times in five, though small ones can be far off."}, "notes": ["The gradients are for atoms at rest. Vzz is the tensor's principal value of largest size. A coupling is the size of eQVzz/h, for the isotope's tabulated quadrupole moment Q (Stone, IAEA, INDC(NDS)-0833, 2021). A site's number counts its element's sites in the structure's order."], "caution": "Some of these results are doubtful; see the notes after them.", "structure": {"cell": {"a": 4.804, "b": 5.83, "c": 7.642}, "sites": [["La", "2a", 0, 0.1441, 0], ["La", "2b", 0.5, 0.3844, 0.3607], ["Cu", "2a", 0, 0.3576, 0.6395], ["Ag", "2b", 0.5, 0.1174, 0.7108]], "relaxed_in": "r²SCAN", "starting_structure": "a calculated one from the Open Quantum Materials Database"}, "values": {"sites": {"La1": {"Vzz_1e21_V_per_m2": 7.39, "asymmetry": 0.15, "isotope": "139La", "quadrupole_coupling_size_MHz": 36.8, "highest_NQR_line_MHz": 7.87}, "La2": {"Vzz_1e21_V_per_m2": 10.6, "asymmetry": 0.25, "isotope": "139La", "quadrupole_coupling_size_MHz": 52.9, "highest_NQR_line_MHz": 11.3}, "Cu": {"Vzz_1e21_V_per_m2": -4.44, "asymmetry": 0.28, "Vzz_axis": "along a", "isotope": "63Cu", "quadrupole_coupling_size_MHz": 23.6, "highest_NQR_line_MHz": 12.0}, "Ag": {"Vzz_1e21_V_per_m2": -10.9, "asymmetry": 0.25}}}, "ground_state": {"method": "r²SCAN", "program": "dft", "energy_above_hull_meV_per_atom": 16, "magnetic_order": "none"}, "notes_on_the_results": {"notes": ["By Löwdin's projections, Cu's d orbitals hold 9.70 electrons, and dxy + dx²−y² − (dxz + dyz)/2 − dz² is −0.01, with z along the axis of Vzz. These counts move charge from anions to cations, so they compare only between sites with like neighbours, and to about 0.03 electron. A positive imbalance makes Vzz more positive, but uneven p orbitals, which aren't counted, often outweigh it.", "At La1, La2 and Ag, a coarser mesh of k-points may change the gradient by up to a quarter, or by 0.04 × 10²¹ V/m² where it is small."]}, "run_times": {"this_property": ["r²SCAN single point with electric field gradients, 2 runs (8 atoms): 26 s (864 k-points) and 45 s (1,872 k-points) on 16 vCPUs (AMD EPYC).", "r²SCAN single point (8 atoms, 400 k-points): 70 s on 4 vCPUs (AMD EPYC).", "Together these used 24 vCPU-minutes."]}}